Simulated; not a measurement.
{"step": "Rh(C2H4)2(acac)* → Rh(CH3C(O)CHC(CH2)O)(C2H4)2* + H*", "abbreviations": {"acac": "acetylacetonate, C5H7O2"}, "face": "Rh(211)", "about": "Part of a network of reactions for the thermal atomic layer deposition of Rh on itself. The slab was cut from the crystal at rev-vdW-DF2's lattice (a = 3.811 Å), and is 8.4 Å thick, with its lowest 50% of atoms held. It has (111) terraces three atoms wide, between (100) steps. In rev-vdW-DF2's tests of this slab with Cl, CO and an adatom, a finer k-mesh than the energies' moved an energy of adsorption by up to 0.02 eV (1.3%), a wider cell (where the site was the same) by 0.006 eV (0.4%), and more held layers by 0.03 eV (1.7%), where the percentages are of those energies' mean size. The clean slab has no moment in rev-vdW-DF2, but r²SCAN+rVV10 has a magnetic state that is 2 meV an atom lower, which isn't used.", "method": "Plane-wave PAW DFT in our DFT code. rev-vdW-DF2 made the structures and vibrations, from starts that learned potentials proposed, and r²SCAN+rVV10, optB88-vdW and RPBE are single points on those structures. optB88-vdW is close kin to rev-vdW-DF2, so their agreement shows little, and RPBE has no dispersion, so it binds large fragments too weakly. A star marks what is adsorbed. Each fragment is alone in its cell on a clean face, where a film that grows is crowded and rough. Energies are electronic, with no zero-point energy unless they say so. The slab is Rh120, with its lowest 60 atoms held, in a cell of 1.78 nm² by 25 Å, with a dipole correction. Its k-mesh is 2×2 shifted for structures and 2×2 shifted for energies, which are extrapolated from a Gaussian smearing of 0.2 eV. Each energy had a search for lower electronic states. rev-vdW-DF2's also tested for a magnet, and the other methods have spin only where it found one. Wavenumbers are with the slab held still, so by the reduced mass the stretch of a bond to one of its atoms is too low, by up to about half where that atom is much the lighter. Reactants and products are each at their lowest found, and apart, from runs that aren't among those timed here. For a metal complex that any cycle doses, a whole silane, H2, O2, O3 and N2O, that is only among the forms in which it lands from the gas. Free molecules and solids were relaxed in rev-vdW-DF2 too, in cells and meshes of their own, and each method has one cutoff for them and the slab. Atoms count as bonded within 1.22 times the sum of their covalent radii plus 0.1 Å, and hollows of different stacking aren't told apart.", "search": "The learned potential PET-MAD began 18 scans and 40 guesses with the bonds half made, and refined the lowest, which it also tried at 24 other places. Another learned potential climbed from 32 copies of the lowest tops. DFT tried 4 of the lowest paths, and a lower one may exist. Moves between sites and conformers are taken to be faster than the step. One calculator jumped between all these structures, which is the likely cause of any warning on its trajectory's energy.", "known_errors": ["Against 15 barriers of small molecules on Ru, Rh, Ir and NiAl, derived from measurements (three are those of functionals that match molecular beams, one of them RPBE), the mean absolute error was 0.41 eV (46% of the mean size) in rev-vdW-DF2, 0.50 (55%) in r²SCAN+rVV10, 0.35 (39%) in optB88-vdW and 0.16 (18%) in RPBE. On average rev-vdW-DF2 put the 7 from the gas 0.56 eV (77%) too low, the 5 splittings on the surface 0.29 eV (31%) too low and the 3 recombinations 0.28 eV (22%) too high. In rev-vdW-DF2, 29 differences between them of over 0.2 eV (0.87 on average) were 58% off, and 86% had the right sign. So rev-vdW-DF2 missed our pass mark (0.2 eV and 25%, with differences under 50% off and 85% right in sign). RPBE met it. Trends between faces are barely tested. No measured case had a halogen, a precursor or a large ligand, or was on Mo or a silicide.", "In all 26 whole reactions that were checked against tabulated enthalpies (of metal halides, carbonyls and RuO₄), all four methods put the way from the gaseous precursor to the film too far uphill, by a mean 1.6 to 1.9 eV a molecule (47% to 57% of the mean size). Their spread doesn't show this error, and how it's shared among the steps is unknown.", "A random 162 steps were searched again on PET-MAD alone, about three times as hard and from another seed. In rev-vdW-DF2 its top was over 0.1 eV lower (about 14% of a typical barrier) in 24, and that much higher in 11. Only 10 of the lower ones were converged saddles that lead to the products, and those were at most 0.5 eV lower.", "As a test of the program alone, VASP made r²SCAN+rVV10 single points on the same structures for 1099 steps of smaller fragments without spin. Its barriers differed from our DFT code's by a mean 0.004 eV (0.6% of their mean size), and by at most 0.03."], "outcome": "The top is a saddle that was converged on DFT's forces, with a negative curvature along its mode. DFT relaxations from its two sides gave the structures before and after it. Those could stop at 0.05 eV/Å, so either may be a shelf and no true minimum.", "top_above_the_reactants_eV": {"rev-vdW-DF2": 0.34, "r²SCAN+rVV10": 0.31, "optB88-vdW": 0.42, "RPBE": 0.48, "range": "0.17 eV, 44% of their mean size (0.11 eV without RPBE)"}, "top_above_the_free_molecule_eV": {"rev-vdW-DF2": -2.42, "r²SCAN+rVV10": -3.07, "optB88-vdW": -2.34, "RPBE": 0.44, "range": "3.51 eV, 170% of their mean size (0.73 eV without RPBE)", "signs": "differ, but only by RPBE's"}, "reaction_energy_eV": {"rev-vdW-DF2": -1.35, "r²SCAN+rVV10": -1.52, "optB88-vdW": -1.19, "RPBE": -0.92, "range": "0.60 eV, 48% of their mean size (0.33 eV without RPBE)", "signs": "agree"}, "rates": {"about": "By transition-state theory, at kT/h over the highest in free energy of the top and the two sides, with no tunnelling, diffusion or count of equivalent paths. Where two fragments meet, a constant is per site, and is to be multiplied by both coverages. The adsorbate's atoms vibrate harmonically on a rigid slab, with imaginary modes and those under 50 cm⁻¹ raised to that, which understates the entropy of what is loosely bound.", "°C": [200, 300, 400], "forward": {"rev-vdW-DF2_zero_point_change_to_the_top_eV": -0.12, "rev-vdW-DF2_prefactor_over_the_top_at_300_°C_per_s": "1.5e+12", "log10_rate_constant_per_s": {"rev-vdW-DF2": [9.8, 10.3, 10.6], "r²SCAN+rVV10": [10.2, 10.6, 10.8], "optB88-vdW": [9.0, 9.5, 10.0], "RPBE": [8.4, 9.1, 9.6], "range": [1.8, 1.5, 1.2], "range_without_RPBE": [1.2, 1.1, 0.8]}}, "backward": {"rev-vdW-DF2_zero_point_change_to_the_top_eV": 0.12, "rev-vdW-DF2_prefactor_over_the_top_at_300_°C_per_s": "3.0e+12", "log10_rate_constant_per_s": {"rev-vdW-DF2": [-6.8, -3.4, -1.1], "r²SCAN+rVV10": [-8.3, -4.7, -2.1], "optB88-vdW": [-6.0, -2.8, -0.5], "RPBE": [-3.6, -0.8, 1.1], "range": [4.7, 3.9, 3.2], "range_without_RPBE": [2.3, 1.9, 1.6]}}, "from_the_gas": {"about": "Of an ideal gas that is trapped at every collision, and then either leaves or takes this step, on 15 sites a nm².", "collisions_per_site_and_s_at_10_Pa": [5000.0, 4600.0, 4200.0], "log10_chance_per_collision": {"rev-vdW-DF2": [0.0, 0.0, 0.0], "r²SCAN+rVV10": [0.0, 0.0, 0.0], "optB88-vdW": [0.0, 0.0, 0.0], "RPBE": [-10.6, -10.0, -9.5], "range": [10.6, 10.0, 9.5], "range_without_RPBE": [0.0, 0.0, 0.0]}}}, "in_rev-vdW-DF2": {"apart": {"Rh(C2H4)2(acac)*": "Rh to 2 Rh; C to 1 Rh (×3); H to 1 Rh; O to 1 Rh (×2)", "Rh(CH3C(O)CHC(CH2)O)(C2H4)2*": "Rh to 5 Rh; C to 1 Rh (×4); C to 2 Rh; H to 1 Rh; O to 1 Rh (×2)", "H*": "H to 2 Rh"}, "along_the_path": {"before": {"eV_against_the_top_on_the_structures_mesh": -0.09, "parting_C14–H15_Å": 1.15, "bonded": "Rh to 2 Rh; C to 1 Rh (×4); O to 1 Rh (×2)"}, "top": {"eV_against_the_top_on_the_structures_mesh": 0.0, "parting_C14–H15_Å": 1.45, "bonded": "Rh to 2 Rh; C to 1 Rh (×4); H to 1 Rh; O to 1 Rh (×2)"}, "after": {"eV_against_the_top_on_the_structures_mesh": -0.39, "parting_C14–H15_Å": 2.55, "bonded": "Rh to 2 Rh; C to 1 Rh (×4); H to 2 Rh; O to 1 Rh (×2)"}}, "at_the_top": {"bonds_to_the_slab_Å": {"Rh1–Rh(s)": [2.66, 2.75], "C14–Rh(s)": [2.24], "H15–Rh(s)": [1.73], "C18–Rh(s)": [2.16], "O19–Rh(s)": [2.12], "C20–Rh(s)": [2.19], "C22–Rh(s)": [2.26], "O27–Rh(s)": [2.18]}, "own_bonds_Å": {"Rh1–C2": 2.1, "Rh1–C5": 2.19, "C2–C5": 1.41, "Rh1–C8": 2.11, "Rh1–C11": 2.14, "C8–C11": 1.42, "C14–C18": 1.46, "Rh1–O19": 2.21, "C18–O19": 1.34, "C18–C20": 1.47, "C20–C22": 1.44, "C22–C23": 1.5, "Rh1–O27": 2.08, "C22–O27": 1.36}, "bader_charge_e": -0.37, "bader_charges_e": {"Rh1": 0.62, "C2": -0.07, "C5": -0.12, "C8": -0.09, "C11": -0.09, "C14": -0.08, "C18": 0.56, "O19": -1.03, "C20": -0.09, "C22": 0.53, "C23": 0.01, "O27": -1.02}, "work_function_eV": {"clean": 5.14, "with_it": 4.32}, "d_band_centre_of_the_bonded_atoms_when_clean_eV": -1.71, "largest_move_of_a_slab_atom_Å": 0.22, "wavenumbers_cm-1": "738i 48 66 78 86 93 113 139 151 170 181 204 234 239 256 269 278 307 357 371 376 392 403 406 425 468 481 502 537 615 663 705 719 795 803 814 858 871 881 897 901 924 936 957 971 988 991 1049 1086 1110 1178 1179 1190 1204 1210 1256 1280 1309 1376 1394 1401 1407 1411 1418 1466 1474 1551 2748 2925 2981 2982 2987 3006 3017 3034 3035 3064 3066 3090 3102 3117", "structure_Å": "Rh1 0.00 0.00 2.24; C2 1.46 0.67 3.60; H3 1.05 1.33 4.37; H4 1.97 -0.22 3.97; C5 1.82 1.21 2.35; H6 1.68 2.28 2.16; H7 2.62 0.74 1.76; C8 -1.31 1.53 2.86; H9 -0.78 2.46 3.10; H10 -2.11 1.65 2.13; C11 -1.38 0.48 3.81; H12 -0.91 0.57 4.80; H13 -2.20 -0.23 3.76; C14 1.60 -4.19 2.32; H15 2.20 -5.00 1.29; H16 2.51 -3.88 2.84; H17 1.09 -5.05 2.78; C18 0.73 -3.08 1.91; O19 1.21 -1.84 2.07; C20 -0.69 -3.32 1.64; H21 -1.03 -4.32 1.92; C22 -1.76 -2.37 1.49; C23 -3.12 -2.79 1.97; H24 -3.20 -2.59 3.05; H25 -3.31 -3.86 1.79; H26 -3.91 -2.17 1.47; O27 -1.63 -1.01 1.44; Rh(s) 1.14 -1.20 0.05; Rh(s) 0.44 1.42 0.04; Rh(s) 1.55 -3.93 0.10; Rh(s) -0.98 -3.06 -0.52; Rh(s) -1.42 -0.41 -0.64"}}, "notes": ["Whatever has over nine atoms other than H is in a wider cell than the rest. Each energy is taken against its own cell's clean slab."], "run_times": ["a search for a fragment's poses with the learned potential PET-MAD (147 atoms): 2,095 s on 16 vCPUs (AMD EPYC).", "a search for a step's saddles with the learned potential PET-MAD (147 atoms): 1,754 s on 16 vCPUs (AMD EPYC).", "rev-vdW-DF2 search for a saddle and its ends in our DFT code, with the learned potential PET-MAD choosing the steps, 2 runs (147 atoms): 1,690 to 3,278 s each on 16 vCPUs (AMD EPYC, Intel Xeon).", "rev-vdW-DF2 relaxation of a slab in our DFT code (120 atoms): 124 s on 16 vCPUs (AMD EPYC).", "rev-vdW-DF2 single point on a slab in our DFT code, with a search for lower electronic states, 3 runs (120 to 147 atoms): 351 to 678 s each on 16 vCPUs (AMD EPYC, Intel Xeon).", "r²SCAN+rVV10 single point on a slab in our DFT code, with a search for lower electronic states, 2 runs (120 to 147 atoms): 295 to 320 s each on 16 vCPUs (AMD EPYC).", "optB88-vdW single point on a slab in our DFT code, with a search for lower electronic states, 2 runs (120 to 147 atoms): 85 to 261 s each on 16 vCPUs (AMD EPYC, Intel Xeon).", "RPBE single point on a slab in our DFT code, with a search for lower electronic states, 2 runs (120 to 147 atoms): 105 to 174 s each on 16 vCPUs (Intel Xeon).", "searches for saddles and their ends with a learned potential, and not DFT (147 atoms): 12 s on one shared H100.", "rev-vdW-DF2 force constants of an adsorbate by finite differences in our DFT code, 5 runs (147 atoms): 1,379 to 3,454 s each on 16 vCPUs (AMD EPYC, Intel Xeon)."]}